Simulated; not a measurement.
{"formula": "Ni6MnO8", "space_group": "Fm-3m", "property": "relaxed structure and formation energy", "method": {"name": "r²SCAN+U (U = 2.4 eV on Ni and 1.7 eV on Mn)", "program": "dft", "known_error": "On oxides and halides with a U in our tests, it missed measured formation enthalpies by 0.03 eV per atom and volumes by 1% on average. Its competing phases and elements may have used any of our builds. Put on one zero, their energies agreed within 0.13 meV per atom in nine of ten, but about one magnetic run in fifty ended in another state."}, "notes": ["A learned potential took the relaxation's first steps, and DFT finished it. No distortion of lower symmetry was looked for, except any that an order of spins or orbitals brings, so the crystal may be unstable against one.", "The hull is built from a list of measured and predicted phases of these elements, in the same method. Most of those were relaxed by a learned potential and then loosely by DFT, which in a few left the potential's cell as it was.", "The energies of the metals with a U, and of O₂, F₂ and Cl₂, each have a shift that is fitted to measured formation enthalpies.", "A label such as O1 counts that element's sites, in the structure's order.", "The formation energy is relative to Ni's fitted energy, Mn's fitted energy and O₂'s fitted energy.", "Our list of phases has no other structure of this formula, so none was compared.", "In our tests on oxides, the gap in r²SCAN with a U missed measured ones by 0.5 eV on average, and was about as often too wide as too narrow.", "r²SCAN+U can choose the wrong magnetic order, or give one to a crystal that really has none."], "caution": "Some of these results are doubtful; see the notes after them.", "values": {"formation_energy_eV_per_atom": -1.373, "energy_above_hull_meV_per_atom": 1, "band_gap_eV": 2.36, "gap_is_direct": false, "least_direct_gap_eV": 2.72, "density_g_per_cm3": 6.14, "volume_Å3_per_atom": 9.65, "magnetic_order": "ferrimagnetic", "kind_of_order_is_decided_in_this_method": false, "net_moment_μB_per_formula_unit": 3.0, "dimensions_of_bonding": 3, "is_polar": false, "nearest_neighbours_Å": {"Mn–O": 1.91, "Ni–O": 2.08}, "neighbours": {"Ni": "6 O (2 at 2.08 and 4 at 2.09 Å) [NiO₆ octahedron, angles 80 to 100°]", "Mn": "6 O at 1.91 Å [MnO₆ octahedron]", "O1": "6 Ni at 2.08 Å", "O2": "1 Mn at 1.91 Å and 4 Ni at 2.09 Å"}, "shortest_distances_of_other_pairs_Å": {"Ni–Ni": 2.95, "Ni–Mn": 2.95}, "lowest_mixture_of_other_formulas": [{"formula": "NiO", "space_group": "Fm-3m", "share_of_atoms": 0.667, "formation_energy_eV_per_atom": -1.234, "structure_is_from": "the Materials Project"}, {"formula": "NiMnO3", "space_group": "R-3", "share_of_atoms": 0.333, "formation_energy_eV_per_atom": -1.655, "structure_is_from": "the Materials Project"}], "energy_above_that_mixture_meV_per_atom": 1}, "measured": ["Measured at an unlisted temperature: a = 8.320 Å (Taguchi, Solid State Communications, 1998; COD 9013975). The relaxed volume is 0.5% larger. In the measured cell, the relaxed fractional coordinates put every atom within 0.02 Å of its measured place.", "Measured: volume 9.60 Å³/atom (diffraction)."], "structure": {"cell": {"a": 8.333}, "sites": [["Ni", "24d", 0, 0.25, 0.25], ["Mn", "4a", 0, 0, 0], ["O", "8c", 0.25, 0.25, 0.25], ["O", "24e", 0.2287, 0, 0]], "relaxed_in": "r²SCAN+U (U = 2.4 eV on Ni and 1.7 eV on Mn)", "before_relaxation": {"source": "a measured one from the Crystallography Open Database", "space_group": "Fm-3m", "cell": {"a": 8.32}, "sites": [["Ni", "24d", 0, 0.25, 0.25], ["Mn", "4a", 0, 0, 0], ["O", "8c", 0.25, 0.25, 0.25], ["O", "24e", 0.231, 0, 0]]}}, "notes_on_the_results": {"notes": ["Through its 6 O, Ni shares edges with 8 Ni and 2 Mn, and corners with 6 Ni (Ni–O–Ni 170 to 180°). Through its 6 O, Mn shares edges with 12 Ni.", "The relaxed crystal is itself among the listed phases, one from the Materials Project, and the Materials Project or the COD lists a sample in its space group.", "The magnetic order is undecided, since most of the net moment is that of Mn spins, alone or in chains or layers, on which the other spins' couplings largely cancel, and no order was obtained that differs only in that these alternate.", "In its magnetic order, a distortion strains the crystal by up to 0.3%, which is averaged out in the structure that is given.", "Occupations of the d shells' natural orbitals, out of 1 for each spin, with U = 1.7 eV on Mn and 2.4 eV on Ni: Ni, majority 1.00 × 3, 0.99 × 2 and minority 1.00 × 2, 0.99, 0.16, 0.15; Mn, majority 1.00 × 3, 0.50 × 2 and minority 0.33 × 2, 0.11 × 3.", "The band gap is indirect, from L to X. Both edges of the gap belong to the majority spin. The least direct gap within one spin lies at X."]}, "run_times": {"relaxation_and_ground_state": ["r²SCAN+U single point, 16 runs (spin-polarised): from 7 s (15 atoms, 4×4×4 k-mesh, light settings) to 19 s (30 atoms, 32 k-points, light settings) on 4 vCPUs, summing to 3.2 min.", "r²SCAN+U single point (15 atoms, 7×7×7 k-mesh, spin-polarised): 7 s on 16 vCPUs (AMD EPYC).", "r²SCAN+U relaxation (15 atoms, 4×4×4 k-mesh, spin-polarised, 5 steps): 12 s on 4 vCPUs (AMD EPYC).", "r²SCAN+U relaxation (15 atoms, 4×4×4 k-mesh, spin-polarised, 6 steps): 9 s on 16 vCPUs (AMD EPYC).", "r²SCAN+U single point (15 atoms, 4×4×4 k-mesh, light settings): 6 s on 4 vCPUs (AMD EPYC).", "r²SCAN+U single point with band energies, 3 runs (15 atoms, 7×7×7 k-mesh, spin-polarised): from 10 s (bands at 33 k-points) to 11 s (bands at 22 k-points) on 16 vCPUs (AMD EPYC), summing to 32 s.", "Together these used 27 vCPU-minutes."]}}